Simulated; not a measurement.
{"material": "Fm-3m HfN(100) on Pm-3m AuZn(100)", "family": "joints between two conductors", "design": {"substrate": "AuZn", "film": "HfN", "fit": 1}, "method": "One abrupt interface between two stoichiometric slabs in vacuum, at 0 K, with the film strained to the substrate. Indices are on the axes of each space group's standard setting. Each crystal was relaxed beforehand in r²SCAN+rVV10 in VASP. The learned potential PET-MAD ranked its faces and endings, and with D3 chose the arrangement, and but for magnetic metals and some other magnets set the film's thinning and inner displacements and each slab's far face, which DFT holds as they are. r²SCAN+rVV10 in our DFT code (PAW, 480 eV, dipole correction) relaxed up to 6 Å on each side of the interface, and the same atoms of each slab alone, for up to three pairs of endings. The values are those of the pair with the highest work of separation less the cost of its two cuts, which is the potential's less what the bare slabs gain in DFT.", "check_against_measurements": {"summary": "The works were compared with published values for 30 pairs. The 6 pairs of solid elements, whose values rest on estimated surface energies, were 0.27 J/m² off (root mean square), but the 24 of a metal on a carbide, nitride or boride, mostly measured as liquid drops and then raised by 28% (the median by which the solid metals' calculated surface energies exceed their liquids' measured surface tensions), were 1.3 J/m² too high on average, and their differences hardly beat predicting none (1.15 against 1.26 J/m²). The work functions of 41 faces, nearly all of elements, were 0.31 eV off, and 0.11 eV too low on average. Works between other compounds, and the distance, are unchecked. About a fifth of the library was added after this comparison: most of its magnets, ordered alloys and semimetals, every crystal of over 24 atoms, and those with Pr, Nd or a noble gas.", "properties": {"work of separation": {"bar": "missed, with an error in a change of 1.18 J/m², against a bar of 0.45 and 1.44 for predicting no change", "least_change_taken_as_resolved": "1.45 J/m²"}, "contact potential": {"bar": "missed, with an error in a change of 0.41 eV, against a bar of 0.30 and 0.82 for predicting no change", "least_change_taken_as_resolved": "0.45 eV"}}}, "warnings": ["Nothing tests how far the two crystals would react in time, or whether this interface could be grown. Other faces, endings or oxygen contents can give very different values."], "substrate": {"formula": "AuZn", "space_group": "Pm-3m", "lattice_lengths_A": [3.14, 3.14, 3.14], "face": "(100)", "cells_in_the_ending": 1, "outer_planes_before_relaxing": "Au, Zn at 1.6 Å", "on_the_relaxed_bare_face": "each element's outermost atom lies at a depth of 0.0 Å for Au and 1.4 Å for Zn", "bare_work_function_eV": 4.93}, "film": {"formula": "HfN", "space_group": "Fm-3m", "lattice_lengths_A": [4.514, 4.514, 4.514], "face": "(100)", "cells_in_the_ending": 1, "outer_planes_before_relaxing": "HfN, HfN at 2.3 Å", "on_the_relaxed_bare_face": "each element's outermost atom lies at a depth of 0.0 Å for N and 0.2 Å for Hf", "note": "The lattice lengths are the unstrained crystal's, and the bare levels the strained film's.", "bare_work_function_eV": 2.19}, "fit": "1 cell of HfN(100) on 1 of AuZn(100), with [01-1] along [010], in 9.9 Å² and 20 atoms; the film is strained by −1.6% and −1.6% in the plane and +0.7% along its normal", "values": {"work_of_separation_J_per_m2": 2.43, "shortest_distance_across_A": 2.85, "contact_potential_eV": -2.74}, "standard_errors": {"work_of_separation_J_per_m2": 0.03, "contact_potential_eV": 0.55, "shortest_distance_across_A": 0.37}, "definitions": {"work_of_separation_J_per_m2": "The energy to part the interface into two relaxed slabs, with the film still strained.", "shortest_distance_across_A": "The shortest distance between an atom of the substrate and one of the film.", "contact_potential_eV": "The film's work function less the substrate's, on the bare faces that join.", "standard_errors": "Rough allowances for tied endings, a field in a slab, charge in r²SCAN's bands or a semimetal's gap on the k-mesh. They aren't statistical, and leave out the method's own error."}, "search": ["the learned potential PET-MAD, with D3's dispersion, relaxed 32 placings of 2 pairs of endings, and has a work of separation of 2.20 J/m² for this one", "AuZn ends, before relaxing and in one cell of its face, in Au, Zn at 1.6 Å", "HfN ends, before relaxing and in one cell of its face, in HfN, HfN at 2.3 Å"], "other_endings": ["in the same DFT with AuZn ending in Zn, Au at 1.6 Å, which ranks 0.06 J/m² behind: contact potential −1.63 eV and work of separation 2.38 J/m², with a bare work function of 3.83 eV for AuZn and N–Zn nearest across (its joined cell's furthest atom, of Zn, moved 0.22 Å)", "another pair of endings ties with the first, in this ranking or in the potential's alone, so its values could have come first"], "bonding": "shortest distance across 2.85 Å (Hf–Au, the film's atom first); contacts within 1.17 times their covalent radii and 0.7 Å of both atoms' shortest: Hf–Au 20.3 per nm² at 2.85–3.26 Å", "structure": {"cell_A": [[3.14, 0.0, 0.0], [0.0, 3.14, 0.0], [0.0, 0.0, 38.4]], "symbols": "Zn Au Zn Au Zn Au Zn Au Hf N Hf N Hf N Hf N Hf N Hf N", "substrate_atoms": 8, "positions_from_the_learned_potential_A": [[1.57, 1.57, 6.76], [3.14, 3.14, 8.14], [1.57, 1.57, 9.75], [3.14, 3.14, 11.29], [1.57, 1.57, 12.83], [3.14, 3.13, 14.37], [1.56, 1.59, 15.94], [3.12, 0.05, 17.42], [1.42, 2.76, 31.41], [3.0, 1.19, 31.64], [2.99, 1.19, 29.25], [1.42, 2.76, 29.26], [1.42, 2.76, 26.98], [2.99, 1.19, 26.98], [2.99, 1.19, 24.7], [1.42, 2.76, 24.75], [1.42, 2.76, 22.47], [2.99, 1.19, 22.34], [2.98, 1.21, 20.03], [1.42, 2.76, 20.29]], "relaxed_positions_A": [[1.57, 1.57, 6.76], [3.14, 3.14, 8.14], [1.57, 1.57, 9.75], [3.14, 3.14, 11.29], [1.57, 1.56, 12.86], [3.15, 3.12, 14.41], [1.56, 1.58, 15.97], [3.12, 0.05, 17.45], [1.42, 2.77, 31.41], [2.99, 1.2, 31.63], [2.99, 1.2, 29.24], [1.42, 2.77, 29.25], [1.42, 2.77, 26.98], [2.99, 1.2, 26.98], [2.99, 1.2, 24.67], [1.42, 2.77, 24.77], [1.41, 2.77, 22.47], [2.98, 1.2, 22.33], [2.98, 1.22, 20.05], [1.41, 2.77, 20.27]], "largest_force_eV_per_A": 0.041}, "run_times": ["structure search with the learned potential PET-MAD and D3 (20 atoms): 59 s on 16 vCPUs (AMD EPYC).", "r²SCAN+rVV10 relaxation of a slab in our DFT code, 5 runs (8 to 20 atoms): 20 to 71 s each on 16 vCPUs (AMD EPYC).", "r²SCAN+rVV10 single point of a slab in our DFT code, 5 runs (8 to 20 atoms): 6 to 42 s each on 16 vCPUs (AMD EPYC)."]}